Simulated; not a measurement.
{"formula": "Bi3O2(PO4)2", "space_group": "P-1", "property": "band gap and magnetic moments under pressure", "method": {"name": "r²SCAN, from cells of slightly less and more volume with the shape and atoms relaxed, at 0 K", "program": "dft", "known_error": "In our tests of r²SCAN on nine mostly stiff crystals without moments, the gap's dE/d ln V was on average 1.0 eV from the measured one and its dE/dP 7 meV per GPa, though a soft crystal's error per GPa can be many times that, and those tests say nothing of a magnet's slopes."}, "notes": ["The slopes leave out spin–orbit coupling, which can change them.", "The remaining notes are on the crystal's structure and ground state.", "r²SCAN can choose the wrong magnetic order, or give one to a crystal that really has none."], "caution": "The crystal's structure or ground state is in some doubt; see the notes after the results.", "values": {"gap_slope_with_pressure_meV_per_GPa": 17.7, "gap_slope_with_log_volume_eV": -1.21, "least_direct_gap_slope_with_log_volume_eV": -1.45, "log_moment_slope_with_log_volume": 0.34, "hydrostatic_bulk_modulus_GPa": 68.3}, "structure": {"cell": {"a": 6.863, "b": 7.075, "c": 9.209, "alpha": 111.94, "beta": 106.88, "gamma": 90.74}, "sites": [["Bi", "2i", 0.1959, 0.3282, 0.4036], ["Bi", "2i", 0.2293, 0.105, 0.977], ["Bi", "2i", 0.2745, 0.7271, 0.1978], ["P", "2i", 0.2313, 0.4663, 0.7944], ["P", "2i", 0.3154, 0.8647, 0.5991], ["O", "2i", 0.0697, 0.4855, 0.6448], ["O", "2i", 0.1004, 0.9618, 0.1248], ["O", "2i", 0.1224, 0.3389, 0.8597], ["O", "2i", 0.134, 0.8832, 0.6657], ["O", "2i", 0.2134, 0.3831, 0.184], ["O", "2i", 0.2708, 0.9312, 0.4514], ["O", "2i", 0.3256, 0.6755, 0.9392], ["O", "2i", 0.3771, 0.6467, 0.5396], ["O", "2i", 0.3928, 0.3568, 0.7221], ["O", "2i", 0.504, -0.002, 0.746]], "relaxed_in": "r²SCAN", "starting_structure": "a calculated one from the Materials Project"}, "ground_state": {"method": "r²SCAN", "program": "dft", "energy_above_hull_meV_per_atom": 55, "band_gap_eV": 0.36, "band_gap_with_spin_orbit_eV": 0.35, "magnetic_order": "antiferromagnetic"}, "notes_on_the_results": {"notes": ["With 1% less and more volume (steps of 0.01 in ln V), and the shape and atoms relaxed, in the same magnetic order, the pressure changes by +0.72 and −0.65 GPa, which is a bulk modulus of 68.3 GPa. Each 1% of volume changes a by 0.36%, b by 0.45% and c by 0.20%, and the angles too.", "The r²SCAN gap changes by +11 meV when squeezed and by −13 meV when stretched, so dE/d ln V is −1.21 eV and dE/dP is 17.7 meV per GPa.", "The least direct gap changes by +14 meV when squeezed and by −15 meV when stretched, so its dE/d ln V is −1.45 eV and its dE/dP is 21.2 meV per GPa.", "The integral of the spin density's size, which is 0.07 μB per atom, changes by −0.36% when squeezed and by +0.32% when stretched, so d ln m/d ln V is 0.34.", "The remaining notes are on the crystal's structure and ground state.", "Learned potentials relaxed some other structures of this formula and put them higher, and DFT didn't calculate them, so one may still be lower.", "The ground state's band edges weren't searched for again with spin–orbit coupling, so its gap with that may be too wide.", "In r²SCAN, a gap as narrow as this crystal's is often half the real one, or less.", "By the formula's charges, its Bi has a partly filled s shell, so in the real crystal those ions may split into two valences, and have no moments. In our tests the lowest forms of BaBiO₃, SrBiO₃ and BiO₂ had two Bi sites and no moments."]}, "run_times": {"this_property": ["r²SCAN relaxation in a fixed cell, 9 runs (60 atoms, 4×4×4 k-mesh, spin-polarised): from 1.8 min (5 steps) to 7.9 min (7 steps) on 16 vCPUs, summing to 38 min.", "r²SCAN single point with band energies, 3 runs (60 atoms, 4×4×4 k-mesh, bands at 64 k-points, spin-polarised): 82 s to 2.8 min each on 16 vCPUs, summing to 6.9 min.", "Together these used 12 vCPU-hours."]}}